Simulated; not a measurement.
{"formula": "SrZrO3", "space_group": "Imma", "property": "phonon spectrum", "method": {"name": "harmonic phonons by finite displacements in r²SCAN", "program": "Our DFT code for the forces and phonopy 4.13 for the interpolation, with our own scripts for the force constants and sums", "known_error": "In our tests of r²SCAN, 11 of 136 crystals with a measured structure had an imaginary mode, and in 7 crystals whose lowest mode was at 20i to 73i cm⁻¹, VASP's lay within 9 cm⁻¹ of it."}, "notes": ["The force constants are from frozen waves at 5 distinct wavevectors, on a superlattice that is at least 11 Å across.", "The LO–TO splitting is from Born charges and ε∞ found by perturbation theory in our DFT code with r²SCAN.", "The zone's boundary is listed only where a wave doubles the cell.", "The dispersion's lines are in the reciprocal axes of the conventional cell, and run from Γ up to the wave that doubles the primitive cell. A point with * is interpolated, which is least sure for the lowest branches, and can make a real mode imaginary. At ζ = 0 the longitudinal modes have their shift for that direction.", "A negative frequency is an imaginary one.", "Wavevectors q are in the reciprocal axes of the conventional cell. After ≡ comes the shortest equivalent one.", "The remaining notes are on the crystal's structure and ground state.", "The gap in r²SCAN is typically 20 to 30% too narrow, by our tests."], "caution": "Some of these results are doubtful; see the notes after them.", "values": {"has_imaginary_modes": true, "most_imaginary_frequency_cm-1": -69, "most_imaginary_at": "q = (0, 0, 1) ≡ (0, 1, 0)", "highest_frequency_cm-1": 800, "optical_frequencies_at_gamma_cm-1": [76, 84, 88, 131, 139, 142, 148, 169, 193, 199, 220, 222, 226, 259, 284, 309, 323, 331, 380, 389, 417, 491, 499, 527, 546, 554, 798], "frequencies_at_zone_boundary_cm-1": {"q = (0, 0, 1) ≡ (0, 1, 0)": [-69, 74, 80, 117, 125, 128, 133, 140, 144, 150, 184, 218, 223, 232, 243, 278, 285, 288, 307, 339, 365, 397, 432, 460, 460, 487, 511, 560, 714, 778], "q = (0, 1/2, 1/2)": [52, 81, 83, 95, 110, 111, 115, 147, 171, 180, 199, 201, 229, 231, 261, 263, 287, 292, 328, 329, 342, 348, 441, 450, 520, 523, 526, 529, 760, 762], "q = (1/2, 1/2, 0)": [70, 70, 94, 94, 120, 120, 144, 144, 185, 185, 214, 214, 250, 250, 256, 256, 269, 269, 331, 331, 368, 368, 417, 417, 518, 518, 540, 540, 759, 759], "q = (1/2, 0, 1/2)": [77, 84, 97, 108, 111, 122, 128, 141, 147, 172, 195, 197, 213, 245, 254, 274, 277, 301, 302, 321, 364, 374, 436, 457, 476, 487, 505, 552, 734, 766]}, "dispersion_cm-1": {"(ζ, 0, 0)": {"ζ = 0": [0, 0, 0, 76, 84, 131, 131, 139, 142, 148, 169, 193, 199, 222, 226, 259, 284, 309, 323, 331, 374, 380, 389, 417, 491, 527, 546, 554, 715, 798], "ζ = 1/2*": [66, 80, 92, 103, 113, 126, 138, 147, 155, 169, 195, 231, 237, 253, 257, 273, 273, 275, 277, 343, 345, 385, 422, 424, 475, 526, 530, 530, 742, 759], "ζ = 1": [-69, 74, 80, 117, 125, 128, 133, 140, 144, 150, 184, 218, 223, 232, 243, 278, 285, 288, 307, 339, 365, 397, 432, 460, 460, 487, 511, 560, 714, 778]}, "(0, ζ, 0)": {"ζ = 0": [0, 0, 0, 76, 84, 88, 131, 142, 148, 154, 169, 193, 220, 222, 226, 259, 284, 299, 309, 331, 380, 389, 401, 417, 499, 527, 546, 554, 704, 798], "ζ = 1/2*": [-59, 78, 82, 112, 113, 118, 138, 140, 143, 166, 183, 211, 220, 230, 249, 257, 262, 310, 311, 324, 375, 408, 412, 429, 504, 513, 537, 570, 722, 797], "ζ = 1": [-69, 74, 80, 117, 125, 128, 133, 140, 144, 150, 184, 218, 223, 232, 243, 278, 285, 288, 307, 339, 365, 397, 432, 460, 460, 487, 511, 560, 714, 778]}, "(0, 0, ζ)": {"ζ = 0": [0, 0, 0, 76, 84, 88, 131, 139, 142, 148, 173, 193, 199, 220, 226, 259, 284, 304, 309, 323, 380, 389, 417, 433, 491, 499, 546, 554, 725, 798], "ζ = 1/2*": [41, 79, 87, 96, 102, 128, 135, 139, 143, 169, 184, 206, 217, 229, 250, 267, 269, 292, 319, 335, 349, 350, 443, 455, 473, 515, 516, 533, 745, 766], "ζ = 1": [-69, 74, 80, 117, 125, 128, 133, 140, 144, 150, 184, 218, 223, 232, 243, 278, 285, 288, 307, 339, 365, 397, 432, 460, 460, 487, 511, 560, 714, 778]}}, "density_of_states": {"bin_width_cm-1": 40, "percent_of_modes": [0, 4, 14, 10, 9, 8, 9, 9, 6, 4, 4, 3, 6, 6, 0, 0, 0, 0, 4, 3], "percent_imaginary": 0.4}, "mean_frequency_cm-1": null, "zero_point_energy_meV_per_atom": null, "vibrational_entropy_J_per_K_mol_atoms": null, "isochoric_heat_capacity_J_per_K_mol_atoms": null}, "structure": {"cell": {"a": 5.825, "b": 8.181, "c": 5.843}, "sites": [["Sr", "4e", 0, 0.25, 0.4895], ["Zr", "4a", 0, 0, 0], ["O", "4e", 0, 0.25, 0.9179], ["O", "8g", 0.25, 0.0451, 0.25]], "relaxed_in": "r²SCAN", "starting_structure": "a calculated one from the Materials Project"}, "ground_state": {"method": "r²SCAN", "program": "our DFT code", "energy_above_hull_meV_per_atom": 0, "magnetic_order": "none"}, "notes_on_the_results": {"notes": ["There are imaginary modes at 1 of the 5 wavevectors that were calculated. The lowest calculated mode is 69i cm⁻¹ at the zone-boundary point q = (0, 0, 1) ≡ (0, 1, 0). It has 56% of its kinetic energy on O and 44% on Sr. O moves furthest. So the crystal would distort at 0 K, unless zero-point motion prevents it. Heat can make such a structure stable, which harmonic phonons can't show.", "The optical frequencies at Γ are without the shift of the longitudinal modes, which takes none above the highest.", "The sums over the modes don't count as values, since they need every mode to be real. With every imaginary mode, which is 0.4% of all, taken as a real one of the same size, the sums over the zone give a mean frequency of 298 cm⁻¹, a zero-point energy of 55.4 meV per atom, and at 298 K an entropy of 23.7 and a heat capacity of 20.5 J/(K·mol of atoms). The lowest gap in the spectrum runs from 570 to 704 cm⁻¹."]}, "run_times": {"this_property": ["Our DFT code, r²SCAN single point, 46 runs: from 7 s (10 atoms, 4×4×4 k-mesh) to 22 s (20 atoms, 32 k-points) on 4 vCPUs (AMD EPYC), summing to 14 min.", "Our DFT code, r²SCAN DFPT permittivity and Born charges with their ground state (10 atoms, 4×4×4 k-mesh, further k-points of its own for the field's response): 10 s on 16 vCPUs (AMD EPYC).", "phonopy, phonon spectrum and thermal properties from given force constants (10 atoms): 6 s on 4 vCPUs (AMD EPYC).", "phonopy, phonon density of states from given force constants (10 atoms): 4 s on 4 vCPUs (AMD EPYC).", "phonopy, phonon dispersion from given force constants (10 atoms): 3 s on 4 vCPUs (AMD EPYC).", "Together these used 58 vCPU-minutes."]}}